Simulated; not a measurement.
{"formula": "Ba3ZnPtO6", "space_group": "R-3c", "property": "point defect", "of": {"defect": "O vacancy"}, "method": {"name": "HSE06 supercell at one k-point, with the atoms held where r²SCAN left them after a search in PBEsol, and corrected for its size", "program": "VASP 6.6.1, with our DFT code for the band gap and the permittivities, and pydefect 0.10.1 for the correction", "known_error": "Seven anion vacancies' levels were 0.5 eV from measured ones on average."}, "notes": ["Charges from +2 to 0 were calculated, in a supercell of 66 atoms whose images lie 10.1 Å apart. There, at one mean-value k-point, away from Γ, VASP relaxed six defect structures with PBEsol, and then, with r²SCAN, the best at each charge that the defect held. A relaxation stops, often at its first step in the second functional, once it is predicted to gain under 4 meV more in the first or 8 meV in the second, and that gain is counted. One that runs out of steps may have up to 50 meV left. The size correction (after Kumagai and Oba) uses a static permittivity of 15.1 to 15.2 by axis.", "In such a compound of Pt, HSE06's gap may be too wide as well as too narrow, and the levels' depths err with it.", "The remaining notes are on the crystal's structure and ground state.", "In our tests on compounds of Rh, Ir, Pd, Pt or Au with oxygen or a halogen, the gap in r²SCAN was typically 30 to 50% narrower than HSE06's, which may itself be too wide.", "With spin–orbit coupling a gap in r²SCAN is usually too narrow, so it needn't be nearer the real one than the gap without."], "caution": "Some of these results are doubtful; see the notes after them.", "structure": {"cell": {"a": 10.118, "c": 11.49}, "sites": [["Ba", "18e", 0.3621, 0, 0.25], ["Zn", "6a", 0, 0, 0.25], ["Pt", "6b", 0, 0, 0], ["O", "36f", 0.0161, 0.1619, 0.3856]], "relaxed_in": "r²SCAN", "starting_structure": "a guess, made by putting other elements into another crystal's structure, and relaxing or resizing it with learned potentials"}, "values": {"host_band_gap_eV": 4.31, "stable_charges": [2, 1, 0], "further_charges_may_be_stable": true, "transition_levels": [{"charges": "+2/+1", "above_valence_band_eV": 0.45, "below_conduction_band_eV": 3.86}, {"charges": "+1/0", "above_valence_band_eV": 1.28, "below_conduction_band_eV": 3.03}]}, "ground_state": {"method": "r²SCAN", "program": "our DFT code", "energy_above_hull_meV_per_atom": 0, "magnetic_order": "none"}, "notes_on_the_results": {"notes": ["VASP then ran HSE06 on three of the defect's structures and on the perfect cell, with the atoms held. Those are the states that were stable in r²SCAN or might become so, and the hybrid hasn't tested any other charge. The valence-band top is the perfect cell's highest level, moved by r²SCAN's step from its k-point to the true top, and the gap of 4.3 eV is HSE06's by our DFT code. These values leave out spin–orbit coupling, which narrows the ground state's gap by 0.10 eV.", "As the Fermi level rises through the gap, the defect's charge goes from +2 to +1, then 0. (+2/+1) lies 0.45 eV above the valence-band top and 3.86 eV below the conduction-band bottom. (+1/0) lies 1.28 eV above the valence-band top and 3.03 eV below the conduction-band bottom. No negative state was found to be stable in the gap.", "Counting from the valence-band top, the study from r²SCAN's energies, in the same gap, has (+2/+1) at 0.53 eV; (+1/0) at 1.36 eV.", "At a charge of +2, its nearest Pt (at first 2.04 Å away) moves about 0.05 Å outwards, and its nearest Zn (at first 2.21 Å away) moves about 0.25 Å outwards. At a charge of +1, with one unpaired electron and 86% of the atoms' spin on one Pt and one O, its nearest Pt (at first 2.04 Å away) moves about 0.1 Å inwards, and its nearest Zn (at first 2.21 Å away) moves about 0.25 Å outwards. At a charge of 0, its nearest Pt (at first 2.04 Å away) moves about 0.35 Å inwards, and its nearest Zn (at first 2.21 Å away) moves about 0.2 Å outwards.", "No run was made at a negative charge, since the search stops where PBEsol shows no level of the defect's own for more electrons, so such a state isn't ruled out."]}, "run_times": {"this_property": ["Our DFT code, r²SCAN single point (22 atoms, 32 k-points): 15 s on 4 vCPUs (Intel Xeon).", "Our DFT code, HSE06 single point with band energies (22 atoms, 3×3×3 k-mesh, bands at 1 k-point): 57 s on 16 vCPUs (Intel Xeon).", "Our DFT code, r²SCAN single point with band energies (22 atoms, 54 k-points, bands at 4 k-points): 23 s on 4 vCPUs (Intel Xeon).", "Our DFT code, r²SCAN DFPT Γ-point phonons, permittivity and Born charges with their ground state (22 atoms, 32 k-points, further k-points of its own for the field's response): 36 s on 16 vCPUs (AMD EPYC).", "pydefect, finite-size charge corrections, 8 runs: 1 to 3 s each on 4 vCPUs (AMD EPYC), summing to 18 s.", "Its runs, timed or not, include those on the perfect crystal, and the semilocal search for the defect's structures."]}}